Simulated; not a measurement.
{"formula": "Y2In5Ga", "space_group": "Pbam", "property": "plasma frequency and Fermi velocity", "method": {"name": "r²SCAN", "program": "The DFT code and BoltzTraP2 26.3.1", "known_error": "In our tests on 28 metals, its plasma frequencies missed the measured ones by 13% in the median and were mostly too high, most of all in the magnets Fe and FeSn, at 1.7 and 2.6 times the measured."}, "notes": ["BoltzTraP2 interpolated the bands from 4480 irreducible k-points. The sums over the Fermi surface are at 300 K, without spin–orbit coupling. The plasma frequency is Drude's, unscreened. All electrons are taken to have one mean free path λ, which isn't calculated. Correlations that make electrons heavier are left out."], "values": {"plasma_frequency_eV": 5.59, "rms_fermi_velocity_1e5_m_per_s": 7.94, "resistivity_times_mean_free_path_1e-16_ohm_m2": 13.5, "lowest_plasma_frequency_eV": 5.46, "highest_plasma_frequency_eV": 5.82, "resistivity_times_mean_free_path_along_best_axis_1e-16_ohm_m2": 12.2, "resistivity_times_mean_free_path_along_worst_axis_1e-16_ohm_m2": 14.4}, "structure": {"cell": {"a": 6.485, "b": 12.973, "c": 4.517}, "sites": [["Y", "4g", 0.234, 0.38, 0], ["In", "2b", 0, 0, 0.5], ["In", "4g", 0.2405, 0.1258, 0], ["In", "4h", 0.0135, 0.7478, 0.5], ["Ga", "2d", 0, 0.5, 0.5]], "relaxed_in": "r²SCAN", "starting_structure": "a calculated one from the Alexandria database"}, "ground_state": {"method": "r²SCAN", "program": "dft", "energy_above_hull_meV_per_atom": 25, "magnetic_order": "none"}, "notes_on_the_results": {"notes": ["The plasma frequency is 5.82 eV along c, 5.48 along a and 5.46 along b, with a root mean square of 5.59. On their own k-mesh, these sums have 0.45 states per eV and atom at the Fermi level.", "The resistivity times λ is 12.2 × 10⁻¹⁶ Ω m² along c, 14.2 along b and 14.4 along a, with a harmonic mean of 13.5."]}, "run_times": {"this_property": ["r²SCAN single point with band energies, 13 runs (16 atoms, 150 k-points): from 18 s (bands at 48 k-points) to 2.2 min (bands at 1,494 k-points) on 16 vCPUs (AMD EPYC), summing to 14 min.", "BoltzTraP2, band interpolation and Boltzmann transport, 5 runs (16 atoms): from 4 s (8 bands, 48 irreducible k-points) to 19 s (9 bands, 1,690 irreducible k-points) on 4 vCPUs (Intel Xeon), summing to 45 s.", "BoltzTraP2, band interpolation and Boltzmann transport (16 atoms, 9 bands, 4,480 irreducible k-points): 72 s on 32 vCPUs (AMD EPYC).", "Together these used 4.3 vCPU-hours."]}}